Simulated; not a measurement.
{"formula": "AgBiS2", "space_group": "R-3m", "property": "Seebeck coefficient against doping and temperature", "of": {"carriers": "holes"}, "method": {"name": "Boltzmann equation at a constant relaxation time, on r²SCAN's bands with spin–orbit coupling", "program": "The DFT code and BoltzTraP2 26.3.1", "known_error": "In our tests on 18 doped crystals with gaps under 1 eV in r²SCAN, it missed 76 measured coefficients by 24 μV/K in the median, and nine in ten by under 100."}, "notes": ["BoltzTraP2 interpolated the bands from 626 k-points that symmetry leaves distinct, and misses further points near the edges by about 1 meV.", "Each mass is that of one parabolic band with as many holes and the same conductivity or Seebeck coefficient. Those are of the holes alone, and count the undoped crystal's own among them.", "The values without an axis are for grains of all orientations side by side.", "While one sign of carrier conducts, the coefficient depends on how the relaxation time changes with energy, and not on its length. The second set of values has scattering in proportion to the density of states, which in doped crystals missed measurements by more, nearly always falling short, and sometimes had the wrong sign.", "Doping only moves the Fermi level in the static crystal's bands, which is crude at 10²¹ per cm³. Phonon drag and polarons are left out, and whether the crystal can be so doped or so heated isn't calculated.", "The remaining notes are on the crystal's structure and ground state.", "A measured crystal that otherwise matches it is reported with a distortion to a lower symmetry, which the calculated one lacks.", "r²SCAN puts Cu's and Ag's filled d levels too high, so such a compound's gap is typically 0.6 to 1.1 eV too narrow, and can close.", "With spin–orbit coupling a gap in r²SCAN is usually too narrow, so it needn't be nearer the real one than the gap without."], "caution": "Some of these results are doubtful; see the notes after them.", "structure": {"cell": {"a": 4.027, "c": 19.01}, "sites": [["Ag", "3a", 0, 0, 0], ["Bi", "3b", 0, 0, 0.5], ["S", "6c", 0, 0, 0.2525]], "relaxed_in": "r²SCAN", "starting_structure": "a calculated one from the Materials Project"}, "values": {"net_doping_per_cm3": [1e+18, 1e+19, 1e+20, 1e+21], "seebeck_coefficient_microvolt_per_K": {"300 K": [582, 386, 205, 75], "600 K": [222, 454, 299, 128], "900 K": [150, 240, 333, 162]}, "seebeck_coefficient_with_scattering_by_density_of_states_microvolt_per_K": {"300 K": [495, 303, 134, 37], "600 K": [-203, 225, 227, 89], "900 K": [-140, -93, 218, 128]}, "seebeck_coefficient_by_axis_microvolt_per_K": {"a": {"300 K": [580, 384, 203, 76], "600 K": [135, 440, 299, 129], "900 K": [82, 180, 329, 163]}, "c": {"300 K": [585, 389, 207, 72], "600 K": [567, 486, 297, 124], "900 K": [450, 449, 343, 159]}}, "conductivity_over_relaxation_time_1e18_per_ohm_m_s": {"300 K": [0.088, 0.88, 8.6, 79], "600 K": [0.33, 0.88, 8.1, 76], "900 K": [2.0, 2.2, 7.9, 72]}, "conductivity_over_relaxation_time_by_axis_1e18_per_ohm_m_s": {"a": {"300 K": [0.092, 0.92, 9.0, 82], "600 K": [0.39, 0.93, 8.5, 80], "900 K": [2.4, 2.6, 8.4, 77]}, "c": {"300 K": [0.078, 0.78, 7.8, 72], "600 K": [0.2, 0.77, 7.3, 68], "900 K": [1.1, 1.5, 7.0, 64]}}, "undoped_seebeck_coefficient_microvolt_per_K": {"300 K": 51, "600 K": 116, "900 K": 139}, "undoped_seebeck_coefficient_with_scattering_by_density_of_states_microvolt_per_K": {"300 K": -518, "600 K": -244, "900 K": -145}, "undoped_seebeck_coefficient_by_axis_microvolt_per_K": {"a": {"300 K": -84, "600 K": 24, "900 K": 70}, "c": {"300 K": 750, "600 K": 564, "900 K": 449}}, "undoped_conductivity_over_relaxation_time_1e18_per_ohm_m_s": {"300 K": 0.0026, "600 K": 0.31, "900 K": 2.0}, "undoped_conductivity_over_relaxation_time_by_axis_1e18_per_ohm_m_s": {"a": {"300 K": 0.0032, "600 K": 0.39, "900 K": 2.4}, "c": {"300 K": 0.0012, "600 K": 0.16, "900 K": 1.1}}, "undoped_carriers_of_each_sign_per_cm3": {"300 K": 1.4e+16, "600 K": 2e+18, "900 K": 1.5e+19}, "fermi_level_below_the_valence_band_top_eV": {"300 K": [-0.1, -0.04, 0.03, 0.16], "600 K": [-0.22, -0.15, -0.03, 0.14], "900 K": [-0.26, -0.23, -0.1, 0.12]}, "conductivity_mass_in_electron_masses": {"300 K": [0.32, 0.32, 0.33, 0.36], "600 K": [0.35, 0.35, 0.35, 0.37], "900 K": [0.37, 0.37, 0.37, 0.39]}, "seebeck_mass_in_electron_masses": {"300 K": [2.0, 2.0, 2.2, 2.6], "600 K": [2.3, 2.3, 2.3, 2.4], "900 K": [2.3, 2.3, 2.3, 2.3]}, "highest_power_factor_over_relaxation_time_1e10_W_per_m_K2_s": {"300 K": 45, "600 K": 120, "900 K": 190}, "doping_at_that_power_factor_per_cm3": {"300 K": 4e+20, "600 K": 8e+20, "900 K": 1e+21}, "seebeck_coefficient_at_that_power_factor_microvolt_per_K": {"300 K": 112, "600 K": 140, "900 K": 162}, "gap_of_these_bands_eV": 0.37}, "ground_state": {"method": "r²SCAN", "program": "dft", "energy_above_hull_meV_per_atom": 10, "magnetic_order": "none"}, "notes_on_the_results": {"notes": ["The undoped crystal's own electrons and holes change the coefficient by 10 μV/K or more up to 10¹⁹ per cm³ at 600 K and up to 10²⁰ at 900 K, and the second set's often at heavier doping and lower temperature too. Those values hang on the gap, and on giving electrons and holes the same relaxation time. r²SCAN usually makes a gap too narrow. HSE06 gives these bands a gap of 0.67 eV.", "The bands have a gap of 0.37 eV, against a gap of 0.78 eV without spin–orbit coupling.", "Within 0.3 eV of their top, the valence bands have maxima at a point near k = (0.22, 0.22, 0) (6 valleys) and at a point near k = (0.17, 0, 1.03) (6 valleys, 0.13 eV lower). Here k is in the reciprocal axes of the conventional cell. Valleys with a barrier of under 15 meV between them count as one.", "The undoped values hang on the gap, and the coefficient above all on the assumption that electrons and holes have the same relaxation time. At 300, 600 and 900 K the two sets disagree even in its sign, so the bands alone don't settle it. At 300 K they hold only for a perfect crystal, since a real one's defects can outnumber so few carriers.", "The highest power factor is sought among the dopings of 10¹⁷ to 10²¹ per cm³ that give the coefficient the carriers' own sign, and leave the Fermi level within 0.5 eV of the gap. At 900 K it is still rising at one of those limits.", "The remaining notes are on the crystal's structure and ground state.", "The crystal lies 10 meV per atom above another structure of this formula, one from our own calculations in space group P3_121."]}, "run_times": {"this_property": ["r²SCAN+SOC single point with band energies (4 atoms, 196 k-points, bands at 58 k-points): 15 s on 4 vCPUs (AMD EPYC).", "r²SCAN+SOC single point with band energies, 3 runs (4 atoms, 196 k-points): from 9 s (bands at 205 k-points) to 18 s (bands at 265 k-points) on 16 vCPUs (AMD EPYC), summing to 40 s.", "BoltzTraP2, band interpolation and Boltzmann transport (4 atoms, 3 bands, 626 irreducible k-points): 36 s on 4 vCPUs (Intel Xeon).", "BoltzTraP2, band interpolation and search for valleys (4 atoms, 3 bands, 626 irreducible k-points): 32 s on 4 vCPUs (Intel Xeon).", "Together these used 16 vCPU-minutes."]}}